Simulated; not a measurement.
{"formula": "BaMnO3", "space_group": "P6_3/mmc", "property": "the optical frequencies, with the atoms that move in each", "method": {"name": "lattice dynamics at Γ, starting from the crystal as relaxed in vdW-DF3-opt2", "program": "VASP 6.6.1", "run_in": "vdW-DF3-opt2", "as_run": ["VASP calculated the vibrations at Γ from displacements in vdW-DF3-opt2, for the relaxed crystal, in its magnetic order and averaged over that order's domains."], "in_general": "The harmonic frequencies at the zone centre of the primitive cell are calculated in the ground state's own method and magnetic order, for a metal or an insulator. They leave out the longitudinal shift, anharmonicity and the rest of the zone, so they can't show that a crystal is stable. Against 15 or more crystals' measurements, r²SCAN's and HSE06's highest frequency was typically 2 or 3% off, more if soft. Our DFT code gives the force constants, or VASP the forces on displaced atoms, from which our own scripts take them. The scripts impose the crystal's symmetry and the acoustic sum rule, and find the modes."}, "notes": ["VASP calculated the vibrations at Γ from displacements in vdW-DF3-opt2, for the relaxed crystal, in its magnetic order and averaged over that order's domains."], "values": {"lowest_optical_vibration_at_Γ_in_cm⁻¹": 47, "highest_vibration_at_Γ_without_the_longitudinal_shift_in_cm⁻¹": 656}, "structure": {"cell": {"a": 5.676, "c": 4.762}, "sites": [["Ba", "2c", "1/3", "2/3", 0.25], ["Mn", "2a", 0, 0, 0], ["O", "6h", 0.8495, 0.699, 0.25]], "relaxed_in": "vdW-DF3-opt2", "starting_structure": "a calculated one from the Materials Project"}, "notes_on_the_results": {"notes": ["Optical vibrations at Γ in cm⁻¹, each with the element that has the largest share of its kinetic energy: 47 (43% Ba), 75 (100% Ba), 117 (×2, 100% Ba), 140 (×2, 43% Ba), 150 (100% O), 237 (×2, 98% Mn), 262 (100% O), 331 (74% Mn), 335 (×2, 100% O), 372 (53% O), 380 (×2, 90% O), 396 (×2, 98% O), 411 (×2, 100% O), 523 (×2, 100% O), 541 (100% O), 596 (×2, 61% O), 634 (74% O), 656 (100% O). In a polar crystal these are the transverse frequencies.", "Each element's frequency in cm⁻¹, if one of its atoms moved in every primitive cell, all in step, with the other atoms held, as a root mean square over sites and directions: Ba 93, Mn 338 and O 430. The root mean square of all the frequencies at Γ, with the three acoustic ones as zero, is 368 cm⁻¹."]}, "run_times": {"this_calculation": ["VASP, vdW-DF3-opt2 forces in one displaced cell for Γ phonons, 18 runs (20 atoms, 60 k-points, spin-polarised): 5.1 to 11 min each on 16 vCPUs, summing to 2.4 h."]}}